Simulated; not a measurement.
{"formula": "Cs6Au2I3Cl", "space_group": "C2/m", "property": "orbital make-up of the electronic states", "method": {"name": "r²SCAN+rVV10, with Löwdin's projections of the states", "program": "our DFT code", "known_error": "In our tests on 61 crystals, our DFT code and VASP agreed within 0.05 eV on a centre and 1 point on a share nine times in ten, but another choice of orbitals often changes a share by 10 to 60% of itself, and typically moves a centre by 0.1 eV, or by 0.3 for an early metal's d and 0.7 for a metal's p."}, "notes": ["Our DFT code projects the states on free atoms' orbitals, made orthogonal by Löwdin's method, and our own script averages over energy, so counts and shares are approximate.", "A shell's centre is the mean energy of the middle 80% of its filled states, over all its element's atoms, and its marks are the means around their 10% and 90% points. Its count includes its share of the bonds, so a formally empty shell has one too.", "Energies are from the valence-band top, and states are counted down to −12 eV, or −17 for Cs 5p, I 5p and Cl 3p. A shell may have gaps between its marks, so its centre is a mean and needn't be a level. Weight in a distant band can pull a mark far out, and the centre too.", "The shares of the highest filled and the lowest empty state are means over any states that are degenerate with them. Those within 0.3 eV can differ, since a flatter band nearby can outweigh that state.", "The empty d shell of Cs isn't projected on, so the other atoms' shares take in part of that weight.", "These states are calculated without spin–orbit coupling, which would split Au 5d, Cs 5p and I 5p.", "The remaining notes are on the crystal's structure and ground state.", "In our tests on compounds of Rh, Ir, Pd, Pt or Au with oxygen or a halogen, the gap in r²SCAN+rVV10 was typically 30 to 50% narrower than HSE06's, which may itself be too wide.", "With spin–orbit coupling a gap in r²SCAN+rVV10 is usually too narrow, so it needn't be nearer the real one than the gap without."], "caution": "Some of these results are doubtful; see the notes after them.", "structure": {"cell": {"a": 9.026, "b": 15.628, "c": 9.007, "beta": 109.5}, "sites": [["Cs", "4i", 0.2509, 0, 0.2289], ["Cs", "8j", 0.2379, 0.3371, 0.2256], ["Au", "4g", 0, 0.1658, 0], ["I", "2c", 0, 0, 0.5], ["I", "4h", 0, 0.3297, 0.5], ["Cl", "2b", 0, 0.5, 0]], "relaxed_in": "r²SCAN+rVV10", "starting_structure": "a calculated one from the Alexandria database"}, "values": {"filled_shells": {"Cs 5p": {"electrons_per_atom": 6.0, "centre_eV": -7.29, "lower_mark_eV": -7.4, "upper_mark_eV": -7.2}, "Au 5d": {"electrons_per_atom": 10.0, "centre_eV": -1.07, "lower_mark_eV": -1.1, "upper_mark_eV": -0.9}, "I 5p": {"electrons_per_atom": 5.7, "centre_eV": -0.78, "lower_mark_eV": -1.1, "upper_mark_eV": -0.5}, "Cl 3p": {"electrons_per_atom": 5.8, "centre_eV": -1.66, "lower_mark_eV": -1.7, "upper_mark_eV": -1.5}}, "shares_within_0.3_eV_of_the_valence_band_top_percent": {"I 5p": 15, "the rest": 85}, "shares_within_0.3_eV_of_the_conduction_band_bottom_percent": {"I 5p": 2, "Cl 3p": 1, "the rest": 97}, "shares_of_the_highest_filled_state_percent": {"I 5p": 5, "the rest": 95}, "shares_of_the_lowest_empty_state_percent": {"Cl 3p": 1, "the rest": 99}}, "ground_state": {"method": "r²SCAN+rVV10", "program": "our DFT code", "energy_above_hull_meV_per_atom": 71, "magnetic_order": "none"}, "notes_on_the_results": {"notes": ["The highest energy at which Cs 5p holds most of the states is −7.10 eV, and the next band begins 5.35 eV above that.", "The rest of the states lies in shells that aren't named, such as most elements' outer s, or in no orbital, as between the atoms. At the valence-band top and conduction-band bottom it is so large that the named shells are a poor description. Most metals' empty p shells aren't projected on, so their neighbours' counts and shares take in part of that weight."]}, "run_times": {"this_property": ["Our DFT code, r²SCAN+rVV10 single point with density of states (12 atoms, 48 k-points, 448-point k-mesh for the density of states): 67 s on 16 vCPUs (Intel Xeon)."]}}